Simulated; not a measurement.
{"formula": "KCo2Se2", "space_group": "I4/mmm", "property": "orbital make-up of the electronic states", "method": {"name": "r²SCAN, with Löwdin's projections of the states", "program": "our DFT code", "known_error": "In our tests on 61 crystals, our DFT code and VASP agreed within 0.05 eV on a centre and 1 point on a share nine times in ten, but another choice of orbitals often changes a share by 10 to 60% of itself, and typically moves a centre by 0.1 eV, or by 0.3 for an early metal's d and 0.7 for a metal's p."}, "notes": ["Our DFT code projects the states on free atoms' orbitals, made orthogonal by Löwdin's method, and our own script averages over energy, so counts and shares are approximate.", "A shell's centre is the mean energy of the middle 80% of its filled states, over all its element's atoms, and its marks are the means around their 10% and 90% points. Its count includes its share of the bonds, so a formally empty shell has one too.", "Energies are from the valence-band top, and states are counted down to −12 eV, or −17 for K 3p and Se 4p. A shell may have gaps between its marks, so its centre is a mean and needn't be a level. Weight in a distant band can pull a mark far out, and the centre too.", "The shares of the highest filled and the lowest empty state are means over any states that are degenerate with them. Those within 0.3 eV can differ, since a flatter band nearby can outweigh that state.", "The rest of the states lies in shells that aren't named, such as most elements' outer s, or in no orbital, as between the atoms. Most metals' empty p shells aren't projected on, so their neighbours' counts and shares take in part of that weight.", "These states are calculated without spin–orbit coupling, which would split Se 4p.", "The remaining notes are on the crystal's structure and ground state.", "r²SCAN's large moments can open a gap in a chalcogenide or pnictide of Fe, Co or Ni that is really a metal, as FeSe is, though a real gap may also be over twice as wide.", "r²SCAN can choose the wrong magnetic order, or give one to a crystal that really has none.", "r²SCAN puts the magnetic metals Cr, Fe and Co too low in energy beside many of their compounds, so this crystal's energy above the hull may be too high."], "caution": "The crystal's structure or ground state is in some doubt; see the notes after the results.", "structure": {"cell": {"a": 3.817, "c": 14.336}, "sites": [["K", "2a", 0, 0, 0], ["Co", "4d", 0, 0.5, 0.25], ["Se", "4e", 0, 0, 0.3561]], "relaxed_in": "r²SCAN", "starting_structure": "a calculated one from the Materials Project"}, "values": {"filled_shells": {"K 3p": {"electrons_per_atom": 6.0, "centre_eV": -15.04, "lower_mark_eV": -15.3, "upper_mark_eV": -14.7}, "Co 3d": {"electrons_per_atom": 7.7, "centre_eV": -2.47, "lower_mark_eV": -4.7, "upper_mark_eV": -0.6}, "Se 4p": {"electrons_per_atom": 4.9, "centre_eV": -4.0, "lower_mark_eV": -5.8, "upper_mark_eV": -1.2}}, "shares_within_0.3_eV_of_the_valence_band_top_percent": {"Co 3d": 80, "Se 4p": 14, "the rest": 6}, "shares_within_0.3_eV_of_the_conduction_band_bottom_percent": {"Co 3d": 80, "Se 4p": 13, "the rest": 7}, "shares_of_the_highest_filled_state_percent": {"Co 3d": 59, "Se 4p": 28, "the rest": 12}, "shares_of_the_lowest_empty_state_percent": {"Co 3d": 88, "Se 4p": 8, "the rest": 4}}, "ground_state": {"method": "r²SCAN", "program": "our DFT code", "energy_above_hull_meV_per_atom": 45, "magnetic_order": "antiferromagnetic", "kind_of_order_is_decided_in_this_method": false}, "notes_on_the_results": {"notes": ["The highest energy at which K 3p holds most of the states is −14.84 eV, with no empty range between that and the next filled states.", "The remaining notes are on the crystal's structure and ground state.", "In its magnetic order, a distortion strains the crystal by up to 0.4% and shifts atoms by up to 0.09 Å, which is averaged out in the structure that is given."]}, "run_times": {"this_property": ["Our DFT code, r²SCAN single point with density of states (20 atoms, 6×6×6 k-mesh, 12×12×12 k-mesh for the density of states, spin-polarised): 2.6 min on 16 vCPUs (AMD EPYC)."]}}